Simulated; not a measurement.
{"formula": "YZr2InN", "space_group": "P4/mmm", "property": "orbital make-up of the electronic states", "method": {"name": "r²SCAN, with Löwdin's projections of the states", "program": "our DFT code", "known_error": "In our tests on 61 crystals, our DFT code and VASP agreed within 0.05 eV on a centre and 1 point on a share nine times in ten, but another choice of orbitals often changes a share by 10 to 60% of itself, and typically moves a centre by 0.1 eV, or by 0.3 for an early metal's d and 0.7 for a metal's p."}, "notes": ["Our DFT code projects the states on free atoms' orbitals, made orthogonal by Löwdin's method, and our own script averages over energy, so counts and shares are approximate.", "A shell's centre is the mean energy of the middle 80% of its filled states, over all its element's atoms, and its marks are the means around their 10% and 90% points. Its count includes its share of the bonds, so a formally empty shell has one too.", "What a shell has below the lowest energy that is counted, as in the 2s bands of N, O and F, is left out, so its count can be short.", "Energies are from the Fermi level, and states are counted down to −12 eV, or −17 for In 5s. A shell may have gaps between its marks, so its centre is a mean and needn't be a level. Weight in a distant band can pull a mark far out, and the centre too.", "Densities of states are of both spins, and are converged to about 5%, except beside narrow peaks and in dips. Those at the Fermi level are averaged over about 0.1 eV, so beside a steep edge they take in its tail.", "The rest of the states lies in shells that aren't named, such as most elements' outer s, or in no orbital, as between the atoms. Most metals' empty p shells aren't projected on, so their neighbours' counts and shares take in part of that weight.", "The d shell of Y is wide enough to take in part of the neighbours' states, so its weight in the filled states and at the Fermi level can be too high.", "These states are calculated without spin–orbit coupling, which would split In 5p."], "values": {"filled_shells": {"Y 4d": {"electrons_per_atom": 2.1, "centre_eV": -2.5, "lower_mark_eV": -5.9, "upper_mark_eV": -0.4}, "Zr 4d": {"electrons_per_atom": 2.8, "centre_eV": -2.21, "lower_mark_eV": -5.6, "upper_mark_eV": -0.3}, "In 5s": {"electrons_per_atom": 1.1, "centre_eV": -6.44, "lower_mark_eV": -7.1, "upper_mark_eV": -4.9}, "In 5p": {"electrons_per_atom": 2.4, "centre_eV": -2.37, "lower_mark_eV": -3.9, "upper_mark_eV": -1.6}, "N 2p": {"electrons_per_atom": 4.1, "centre_eV": -4.79, "lower_mark_eV": -6.0, "upper_mark_eV": -3.5}}, "states_at_the_fermi_level_per_eV_per_atom": 0.72, "mean_states_per_eV_per_atom_in_ranges_from_the_fermi_level": {"−1.5 to 0 eV": 0.39, "−0.3 to 0 eV": 0.58, "0 to 0.3 eV": 0.74, "0 to 1.5 eV": 0.85}, "shares_at_the_fermi_level_percent": {"Zr 4d": 69, "Y 4d": 20, "In 5p": 3, "N 2p": 2, "the rest": 5}, "states_at_the_fermi_level_per_eV_per_atom_of_its_element": {"Y 4d": 0.72, "Zr 4d": 1.25, "In 5s": 0.008, "In 5p": 0.1, "N 2p": 0.078}}, "structure": {"cell": {"a": 4.508, "c": 4.803}, "sites": [["Y", "1a", 0, 0, 0], ["Zr", "2e", 0, 0.5, 0.5], ["In", "1c", 0.5, 0.5, 0], ["N", "1b", 0, 0, 0.5]], "relaxed_in": "r²SCAN", "starting_structure": "a calculated one from the Alexandria database"}, "ground_state": {"method": "r²SCAN", "program": "our DFT code", "energy_above_hull_meV_per_atom": 99, "magnetic_order": "none"}, "notes_on_the_results": {"notes": ["Within 1.5 eV of the Fermi level the density of states, per eV and atom and averaged over about 0.1 eV, is highest (1.07) at +0.90 eV. Within 1.5 eV of the Fermi level it is lowest (0.22) at −1.35 eV."]}, "run_times": {"this_property": ["Our DFT code, r²SCAN single point with density of states (5 atoms, 8×8×8 k-mesh, 3,150-point k-mesh for the density of states): 36 s on 4 vCPUs (Intel Xeon)."]}}